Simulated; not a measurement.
{"material": "RhGe on GaN(0001)", "family": "contacts to nitride semiconductors", "design": {"semiconductor": "GaN", "face": "(0001)", "contact": "RhGe"}, "name": "RhGe on GaN(0001)", "semiconductor": "GaN", "semiconductor_face": "(0001)", "contact": "RhGe", "contact_structure": "MnP type", "contact_space_group": "Pnma", "spin": "none, so any magnetic order is left out", "terminating_element": null, "segregated_element": null, "method": "Periodic cells of alternating semiconductor and contact, each with two interfaces and its own orientation of the contact, which takes the strain. The learned potential PET-MAD chose each cell's endings and arrangement. Our DFT code then relaxed all but the semiconductor's middle in r²SCAN (PAW, 480 eV). A barrier joins r²SCAN's Fermi level to the bulk's HSE06 band edges through the electrostatic potential in that middle, with spin–orbit coupling in the valence edge. It is the named face's, and the interface energy is the mean of that face's and the opposite one's. The interface energy is against the bulk semiconductor and the strained contact, whose strain energy is the learned potential's, at the chemical potentials given, which are in the middle of any range that is left free, and against the pure element for any added atoms. That with no reservoir has each cell at the potentials that favour it least, of those that the two crystals allow. A relaxation has settled once its forces are under 0.12 eV/Å and the next step promises under 0.03 eV, or once they are under 0.35 eV/Å and two steps have gained under 0.03 eV.", "check_against_measurements": {"summary": "This method failed its comparison with measurements on such contacts. Against published electron barriers of 13 contacts on GaN and AlN, it was 1.16 eV off (root mean square), though studies of n-type and p-type layers differ by more than that among themselves. Within one study, the difference between two contacts was 1.00 eV off, which is worse than the 0.42 eV of predicting none. AlGaN₂, BN, most compounds and interface energies are unchecked. That comparison came before the search was made to favour stoichiometric faces, and a rerun of most of its cases was still worse than predicting none. The calculated gaps of GaN and AlN are 3.15 and 5.61 eV, against a measured 3.43 (Liu et al., MRS Proceedings) and 6.02 (Physical Review B 82, 075208, 2010). So these values are this method's, and aren't known to be a real contact's.", "properties": {}}, "notes": ["with one cell, the barrier is that of the arrangement found, and another search could give a different one", "on this polar face the barrier is rough, as the potential's slope in the semiconductor's middle is followed in a straight line to the face", "every interface is clean and at 0 K; the search lets the outer 3 to 4 Å of each crystal mix, which for a reactive metal can take up most or all of the contact, as that may be only 11 Å thick", "the search is short and can miss the lowest arrangement, and the barriers have no image lowering or band bending", "the k-mesh is shifted to leave out the zone's centre, so states at a band's very edge aren't sampled; a negative barrier means that the Fermi level lies in the band, and its size is rough", "VASP supplied the band edges' small steps from the k-mesh to the true extrema, and the spin–orbit shift", "in choosing the cells, any more or less N than a stoichiometric face has was priced at whichever end of the semiconductor's range of chemical potentials favours it least", "the search could add or remove outer atoms, so the element that meets the contact needn't be the one that usually ends this face"], "caution": "Some of these results are doubtful; see the notes after them.", "electron_barrier_eV": 0.75, "hole_barrier_eV": 2.4, "hse06_band_gap_eV": 3.15, "interface_energy_J_per_m2": 1.54, "interface_energy_with_no_reservoir_J_per_m2": 1.66, "values_are": "means over the cells", "cells_without_a_result": 0, "barrier_standard_error_eV": 0.27, "barrier_standard_error_is": "from the 0.27 eV by which such a contact's cells usually scatter", "chemical_potentials_against_the_elements_eV": {"Ga": -0.65, "N": -0.65, "Rh": -0.56, "Ge": -0.56}, "cells": [{"contact_face": "(010)", "contact_strains_percent": [-0.8, -2.4], "area_angstrom2": 35.2, "formula": "Ga36Ge16N36Rh17", "electron_barrier_eV": 0.75, "hole_barrier_eV": 2.4, "interface_energy_J_per_m2": 1.54, "rough_electron_barrier_at_the_opposite_face_eV": 1.13, "k_mesh": [6, 4, 1], "largest_force_eV_per_angstrom": 0.112, "relaxation_settled": true, "thickest_mixed_layer_angstrom": 0.0, "contact_atoms": 33, "contact_atoms_over_3.6_angstrom_from_the_semiconductors": 24, "structure_from_the_learned_potential": {"lattice_angstrom": [[0.0, 5.523, 0.0], [-6.377, 0.0, 0.0], [-1.551, 0.579, 37.748]], "species": ["Ge", "Ge", "Rh", "Rh", "Rh", "Rh", "Ge", "Ge", "N", "N", "N", "N", "Ga", "Ga", "Ga", "Ga", "N", "N", "N", "N", "Ga", "Ga", "Ga", "Ga", "N", "N", "N", "N", "Ga", "Ga", "Ga", "Ga", "N", "N", "N", "N", "Ga", "Ga", "Ga", "Ga", "N", "N", "N", "N", "Ga", "Ga", "Ga", "Ga", "N", "N", "N", "N", "Ga", "Ga", "Ga", "Ga", "N", "N", "N", "N", "Ga", "Ga", "Ga", "Ga", "N", "N", "N", "N", "Ga", "Ga", "Ga", "Ga", "N", "N", "N", "N", "Ga", "Ga", "Ga", "Ga", "Rh", "Ge", "Ge", "Rh", "Rh", "Rh", "Rh", "Ge", "Ge", "Rh", "Ge", "Rh", "Ge", "Ge", "Rh", "Rh", "Ge", "Rh", "Ge", "Rh", "Ge", "Ge", "Rh", "Rh", "Ge"], "cartesian_positions_angstrom": [[-0.409, 4.398, -14.265], [-4.368, 1.635, -14.268], [-2.643, 3.415, -14.201], [-2.135, 0.655, -14.199], [-5.214, 3.23, -12.735], [-5.937, 0.469, -12.735], [-3.602, 5.135, -12.549], [-1.175, 2.375, -12.549], [-3.188, 5.485, -10.702], [-1.586, 2.724, -10.702], [-4.817, 2.801, -10.665], [-6.333, 0.04, -10.664], [-3.226, 1.848, -10.121], [-1.548, 4.609, -10.121], [-6.346, 1.838, -9.985], [-4.804, 4.598, -9.985], [-3.191, 1.839, -8.146], [-1.586, 4.6, -8.146], [0.0, 1.844, -8.054], [-4.778, 4.605, -8.054], [-1.606, 2.768, -7.472], [-3.171, 0.006, -7.471], [-4.771, 2.756, -7.444], [-0.007, 5.518, -7.444], [-3.181, 0.004, -5.519], [-4.777, 2.758, -5.5], [-0.003, -0.003, -5.501], [-1.599, 2.765, -5.519], [-4.777, 4.604, -4.869], [-0.002, 1.843, -4.869], [-1.595, 4.601, -4.864], [-3.184, 1.84, -4.864], [-4.783, 4.602, -2.917], [0.0, 1.841, -2.917], [-1.594, 4.602, -2.917], [-3.188, 1.841, -2.917], [-3.188, 0.0, -2.277], [-4.783, 2.761, -2.277], [0.0, 0.0, -2.277], [-1.594, 2.761, -2.277], [-3.188, 0.0, -0.32], [-4.783, 2.761, -0.32], [0.0, 0.0, -0.32], [-1.594, 2.761, -0.32], [-4.783, 4.602, 0.32], [0.0, 1.841, 0.32], [-1.594, 4.602, 0.32], [-3.188, 1.841, 0.32], [-4.783, 4.602, 2.277], [0.0, 1.841, 2.277], [-1.594, 4.602, 2.277], [-3.188, 1.841, 2.277], [-3.188, 0.0, 2.917], [-4.783, 2.761, 2.917], [0.0, 0.0, 2.917], [-1.594, 2.761, 2.917], [-3.187, -0.003, 4.876], [-4.788, 2.76, 4.875], [-0.0, 0.001, 4.877], [-1.595, 2.762, 4.881], [-4.783, 4.601, 5.498], [-0.001, 1.838, 5.507], [-1.59, 4.605, 5.508], [-3.194, 1.84, 5.494], [-4.78, 4.602, 7.455], [-3.203, 1.84, 7.453], [-0.006, 1.835, 7.481], [-1.585, 4.604, 7.484], [-1.616, 2.751, 8.057], [-3.197, 0.005, 8.086], [-4.784, 2.773, 8.092], [-6.352, 5.515, 8.108], [-3.187, -0.004, 10.027], [-4.808, 2.769, 10.037], [-1.654, 2.736, 10.054], [-6.32, 5.514, 10.107], [-1.58, 4.628, 10.596], [-0.013, 1.848, 10.624], [-3.292, 1.796, 10.771], [-4.714, 4.575, 10.855], [-1.614, 2.902, 12.422], [-5.85, 2.269, 13.251], [-1.971, 5.127, 13.261], [-3.693, 1.27, 13.253], [-4.203, 4.047, 13.304], [-0.47, 3.914, 14.856], [-1.037, 1.173, 14.862], [-5.104, 0.112, 14.919], [-2.794, 2.849, 14.934], [-4.233, 3.96, 16.6], [-6.007, 2.257, 16.65], [-3.655, 1.194, 16.627], [-1.864, 5.036, 16.636], [-2.806, 2.886, 18.346], [-1.037, 1.184, 18.392], [-0.472, 3.944, 18.37], [-5.078, 0.121, 18.354], [-4.232, 3.952, 20.07], [-6.005, 2.254, 20.111], [-3.649, 1.191, 20.075], [-1.875, 5.007, 20.111], [-2.812, 2.876, 21.778], [-1.062, 1.166, 21.888], [-0.44, 3.928, 21.893], [-5.068, 0.113, 21.78]]}, "structure_relaxed_in_r2scan": {"lattice_angstrom": [[0.0, 5.523, 0.0], [-6.377, 0.0, 0.0], [-1.564, 0.525, 37.649]], "species": ["Ge", "Ge", "Rh", "Rh", "Rh", "Rh", "Ge", "Ge", "N", "N", "N", "N", "Ga", "Ga", "Ga", "Ga", "N", "N", "N", "N", "Ga", "Ga", "Ga", "Ga", "N", "N", "N", "N", "Ga", "Ga", "Ga", "Ga", "N", "N", "N", "N", "Ga", "Ga", "Ga", "Ga", "N", "N", "N", "N", "Ga", "Ga", "Ga", "Ga", "N", "N", "N", "N", "Ga", "Ga", "Ga", "Ga", "N", "N", "N", "N", "Ga", "Ga", "Ga", "Ga", "N", "N", "N", "N", "Ga", "Ga", "Ga", "Ga", "N", "N", "N", "N", "Ga", "Ga", "Ga", "Ga", "Rh", "Ge", "Ge", "Rh", "Rh", "Rh", "Rh", "Ge", "Ge", "Rh", "Ge", "Rh", "Ge", "Ge", "Rh", "Rh", "Ge", "Rh", "Ge", "Rh", "Ge", "Ge", "Rh", "Rh", "Ge"], "cartesian_positions_angstrom": [[-0.399, 4.453, -14.271], [-4.39, 1.694, -14.273], [-2.67, 3.511, -14.216], [-2.118, 0.75, -14.218], [-5.195, 3.273, -12.714], [-5.963, 0.509, -12.715], [-3.583, 5.18, -12.569], [-1.203, 2.41, -12.571], [-3.196, 5.48, -10.712], [-1.586, 2.719, -10.713], [-4.82, 2.778, -10.651], [-6.338, 0.017, -10.65], [-3.226, 1.841, -10.121], [-1.555, 4.602, -10.122], [-6.354, 1.821, -9.99], [-4.805, 4.582, -9.989], [-3.19, 1.83, -8.141], [-1.591, 4.591, -8.142], [-0.004, 1.836, -8.053], [-4.778, 4.597, -8.052], [-1.608, 2.759, -7.471], [-3.174, -0.002, -7.471], [-4.772, 2.747, -7.449], [-0.009, 5.508, -7.449], [-3.182, 0.001, -5.514], [-4.778, 2.755, -5.5], [-0.004, -0.006, -5.5], [-1.6, 2.762, -5.514], [-4.779, 4.601, -4.873], [-0.003, 1.84, -4.873], [-1.596, 4.599, -4.866], [-3.186, 1.838, -4.866], [-4.783, 4.602, -2.917], [0.0, 1.841, -2.917], [-1.594, 4.602, -2.917], [-3.188, 1.841, -2.917], [-3.188, 0.0, -2.277], [-4.783, 2.761, -2.277], [0.0, 0.0, -2.277], [-1.594, 2.761, -2.277], [-3.188, 0.0, -0.32], [-4.783, 2.761, -0.32], [0.0, 0.0, -0.32], [-1.594, 2.761, -0.32], [-4.783, 4.602, 0.32], [0.0, 1.841, 0.32], [-1.594, 4.602, 0.32], [-3.188, 1.841, 0.32], [-4.783, 4.602, 2.277], [0.0, 1.841, 2.277], [-1.594, 4.602, 2.277], [-3.188, 1.841, 2.277], [-3.188, 0.0, 2.917], [-4.783, 2.761, 2.917], [0.0, 0.0, 2.917], [-1.594, 2.761, 2.917], [-3.181, 0.001, 4.876], [-4.784, 2.763, 4.874], [0.003, 0.004, 4.876], [-1.591, 2.766, 4.88], [-4.778, 4.606, 5.504], [0.002, 1.843, 5.515], [-1.586, 4.608, 5.518], [-3.189, 1.844, 5.503], [-4.77, 4.608, 7.453], [-3.194, 1.845, 7.458], [0.001, 1.843, 7.481], [-1.574, 4.606, 7.489], [-1.608, 2.752, 8.079], [-3.188, 0.007, 8.103], [-4.777, 2.78, 8.113], [-6.338, 5.523, 8.122], [-3.171, 0.003, 10.038], [-4.793, 2.788, 10.047], [-1.643, 2.74, 10.07], [-6.3, 5.528, 10.101], [-1.555, 4.641, 10.596], [0.009, 1.86, 10.662], [-3.288, 1.806, 10.802], [-4.697, 4.596, 10.894], [-1.568, 2.932, 12.425], [-5.832, 2.224, 13.282], [-1.956, 5.139, 13.247], [-3.642, 1.286, 13.263], [-4.21, 4.041, 13.332], [-0.465, 3.877, 14.884], [-1.074, 1.142, 14.909], [-5.126, 0.122, 14.893], [-2.791, 2.86, 14.966], [-4.279, 3.958, 16.591], [-5.994, 2.209, 16.638], [-3.661, 1.184, 16.632], [-1.905, 4.99, 16.617], [-2.821, 2.91, 18.309], [-1.09, 1.172, 18.348], [-0.469, 3.932, 18.333], [-5.117, 0.142, 18.322], [-4.27, 3.96, 20.032], [-6.002, 2.223, 20.028], [-3.654, 1.2, 20.038], [-1.92, 4.989, 20.029], [-2.804, 2.894, 21.681], [-1.089, 1.15, 21.78], [-0.452, 3.913, 21.772], [-5.117, 0.136, 21.683]]}}], "notes_on_the_results": {"notes": ["the search could add or remove atoms at the chemical potentials given, as if from a reservoir, and the interface energy includes what that gained; had the two crystals been their only source, with pure elements left over, the same cells would give 1.66 J/m², or less if those elements reacted in turn", "the learned potential has this contact's own cell up to 4% from r²SCAN's, so its choice of cells, and the strain energy that the interface energy rests on, are less sure"]}, "run_times": ["structure search with the learned potential PET-MAD, 2 runs (105 to 113 atoms): 454 to 470 s each on 16 vCPUs (AMD EPYC, Intel Xeon).", "r²SCAN relaxation in our DFT code (105 atoms): 87 s on 16 vCPUs (AMD EPYC).", "r²SCAN single point in our DFT code (105 atoms): 433 s on 16 vCPUs (Intel Xeon)."]}